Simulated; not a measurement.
{"material": "amorphous Sn₄₅Zn₃₄In₂₁ oxide", "family": "amorphous oxide semiconductors", "design": {"base": "Sn", "second": "Zn", "second_percent": 34, "third": "In", "third_percent": 21, "fourth": null, "fourth_percent": 0}, "nominal_atomic_percent": {"In": 8.22, "O": 60.86, "Sn": 17.61, "Zn": 13.31}, "method": "One cell of this glass, which learned potentials quenched from the melt and DFT then relaxed. One cell's values scatter about the glass's. Springs kept the hot anions from pairing. So fast a quench leaves more disorder than a real glass has, and the composition may really crystallise or unmix. VASP then calculated the cells in r²SCAN+rVV10 at one k-point, without spin. A cell counts as relaxed if no force is over 0.15 eV/Å. A learned potential proposes how the ions follow a strain or a field, and directions in which it slides are pinned. That can leave one cell's modulus a fifth too high. The moduli are Voigt's averages, an upper bound. Neighbours are counted within 1.32 times the cation's usual distance to its three nearest anions, and their means are over the cations. The mean bond length averages each kind of bond's median. The formation energy is from the elements' crystals and molecules, whose runs had their own cutoff and k-meshes, with no correction. The electrons' responses are plain r²SCAN's. ε∞ is from our DFT code, by perturbation theory on a 3×3×3 mesh, with the cells as VASP had relaxed them. The ions' part of κ is VASP's, with Born charges from a finite field at one k-point. The spectrum is VASP's, of independent electrons on a 3×3×3 mesh, with the empty bands raised by HSE06's shift. Tauc's line is fitted where α is 30,000 to 200,000 per cm, and no gap is given where it ends well below the cells' lowest transitions. The index is at 633 nm, from our DFT code's ε∞, with that spectrum's dispersion.", "check_against_measurements": {"summary": "Against measurements on dense films and bulk glasses of oxides and oxynitrides, this method's mean error, and its root-mean-square error in a change, were: density 1% low and 5% (45 cases); Young's modulus 18% low and 21% (29 cases); index 1% high and 3% (34 cases); dielectric constant κ 3% low and 37% (76 cases); Tauc gap 13% low and 23% (31 cases, and 1 with no value). Over amorphous materials of all sorts, they were 1% high and 2% for 50 bond lengths, and 1% high and 13% for 53 coordination numbers. No formation energy or thermal conductivity was compared. Those cases had ε∞ from VASP's finite field at one k-point, so the index and κ with our DFT code's ε∞ haven't been compared with measurements.", "properties": {"density": {"bar": "met", "least_change_taken_as_resolved": "12%"}, "Young's modulus": {"bar": "missed, with an error in a change of 21% (23% among films), against a bar of 11% and 64% for predicting no change", "least_change_taken_as_resolved": "26%"}, "refractive index": {"bar": "missed, with an error in a change of 4.1% among films, against a bar of 3.5% and 19% for predicting no change", "least_change_taken_as_resolved": "7%"}, "dielectric constant κ": {"bar": "missed, with an error in a change of 37% (45% among films), against a bar of 15% and 90% for predicting no change", "least_change_taken_as_resolved": "57%"}, "mean bond length": {"bar": "missed, with an error in a change of 2.7% among films, against a bar of 2% and 22% for predicting no change", "least_change_taken_as_resolved": "4%"}, "mean coordination number": {"bar": "missed, with an error in a change of 13% (15% among films), against a bar of 10% and 69% for predicting no change", "least_change_taken_as_resolved": "17%"}}}, "atoms_in_the_cell": {"In": 8, "O": 59, "Sn": 17, "Zn": 13}, "density_g_per_cm3": 6.446, "youngs_modulus_gpa": 93.023, "mean_coordination": 5.289, "mean_bond_length_angstrom": 2.057, "formation_energy_ev_per_atom": -1.703, "static_dielectric_constant": 19.663, "refractive_index": 2.166, "bulk_modulus_gpa": 108.872, "shear_modulus_gpa": 34.26, "electronic_dielectric_constant": 4.413, "hse06_gap_between_levels_at_gamma_ev": 2.225, "failures": [], "structure_from_the_learned_potential": {"cubic_cell_side_angstrom": 10.715, "positions_angstrom": {"In": [[4.197, 9.824, 9.954], [10.38, 0.204, 8.431], [8.849, 5.382, 5.052], [2.588, 5.457, 5.039], [0.766, 6.211, 2.294], [1.155, 5.332, 8.583], [6.17, 6.68, 8.333], [8.121, 8.808, 4.882]], "O": [[4.808, 4.305, 2.42], [7.81, 8.452, 0.961], [7.967, 7.289, 9.156], [4.057, 3.524, 5.271], [2.425, 5.52, 1.016], [4.718, 0.843, 5.885], [2.866, 8.392, 0.07], [3.704, 2.768, 0.502], [6.354, 10.454, 8.446], [2.391, 0.337, 0.147], [4.902, 10.212, 1.207], [7.066, 3.226, 10.112], [3.773, 9.513, 7.889], [1.222, 2.384, 1.903], [2.472, 3.879, 9.209], [7.42, 4.989, 7.488], [0.467, 7.159, 7.978], [4.498, 9.154, 4.102], [4.274, 6.299, 4.248], [2.944, 6.579, 8.906], [6.18, 8.152, 6.617], [6.699, 2.582, 5.164], [10.192, 10.459, 0.821], [1.827, 9.667, 2.43], [5.193, 5.415, 10.046], [1.151, 9.551, 9.036], [5.578, 8.217, 9.788], [9.869, 9.287, 3.88], [4.503, 1.153, 9.549], [8.97, 9.51, 8.519], [8.956, 7.209, 5.944], [7.415, 10.515, 5.868], [9.183, 2.5, 1.307], [7.176, 5.401, 1.621], [3.564, 1.848, 3.259], [1.691, 4.527, 3.383], [10.709, 7.717, 1.078], [1.439, 4.727, 6.529], [6.876, 7.679, 3.585], [9.231, 5.086, 10.433], [2.802, 7.746, 6.051], [9.467, 3.474, 5.611], [7.383, 0.474, 10.677], [1.919, 10.506, 5.07], [9.224, 1.431, 3.805], [9.808, 5.003, 3.103], [1.54, 7.132, 3.937], [5.32, 3.027, 7.899], [8.095, 2.129, 7.873], [4.812, 5.644, 7.068], [10.34, 3.938, 8.202], [0.505, 1.753, 9.467], [6.788, 5.151, 4.729], [10.177, 1.0, 6.494], [6.361, 2.225, 2.049], [7.297, 10.248, 2.974], [1.162, 2.299, 4.837], [4.96, 7.247, 1.734], [2.153, 1.839, 7.322]], "Sn": [[2.566, 1.913, 9.464], [1.142, 9.336, 0.467], [2.211, 8.214, 7.915], [5.5, 10.016, 6.691], [7.994, 1.079, 1.961], [5.861, 5.942, 3.097], [6.416, 1.68, 9.001], [3.844, 6.68, 0.116], [8.34, 1.641, 5.72], [5.783, 9.001, 2.484], [2.862, 3.7, 2.026], [3.011, 1.625, 5.364], [8.484, 4.001, 8.879], [7.456, 9.277, 9.84], [5.849, 4.063, 6.254], [2.519, 8.819, 4.173], [0.481, 2.933, 6.636]], "Zn": [[0.052, 0.188, 4.513], [4.751, 7.3, 5.738], [2.404, 0.743, 2.166], [5.371, 2.663, 3.7], [9.354, 7.676, 7.797], [9.399, 9.007, 2.04], [8.797, 4.332, 1.527], [10.705, 3.087, 3.404], [0.013, 1.643, 0.587], [5.922, 4.071, 0.722], [4.17, 4.467, 8.619], [8.183, 6.64, 0.333], [4.886, 1.376, 1.114]]}}, "structure_relaxed_by_dft": {"cubic_cell_side_angstrom": 10.681, "positions_angstrom": {"In": [[4.142, 9.8, 9.911], [10.297, 0.218, 8.424], [8.82, 5.35, 5.077], [2.581, 5.447, 5.038], [0.743, 6.181, 2.283], [1.127, 5.315, 8.597], [6.15, 6.639, 8.308], [8.094, 8.76, 4.91]], "O": [[4.798, 4.291, 2.409], [7.715, 8.451, 0.994], [7.927, 7.258, 9.165], [4.045, 3.511, 5.246], [2.415, 5.515, 1.001], [4.747, 0.852, 5.818], [2.827, 8.368, 0.088], [3.719, 2.752, 0.497], [6.321, 10.406, 8.411], [2.346, 0.346, 0.147], [4.883, 10.169, 1.188], [7.04, 3.219, 10.076], [3.751, 9.483, 7.83], [1.212, 2.407, 1.893], [2.447, 3.875, 9.216], [7.427, 4.973, 7.45], [0.452, 7.126, 7.946], [4.519, 9.115, 4.086], [4.249, 6.283, 4.211], [2.932, 6.574, 8.871], [6.199, 8.119, 6.591], [6.711, 2.591, 5.142], [10.115, 10.435, 0.809], [1.787, 9.636, 2.425], [5.182, 5.392, 9.991], [1.12, 9.519, 8.995], [5.512, 8.177, 9.746], [9.831, 9.257, 3.898], [4.467, 1.14, 9.468], [8.918, 9.471, 8.515], [8.955, 7.177, 5.951], [7.405, 10.486, 5.863], [9.145, 2.501, 1.244], [7.164, 5.393, 1.603], [3.565, 1.831, 3.228], [1.686, 4.519, 3.382], [10.609, 7.684, 1.066], [1.459, 4.701, 6.54], [6.883, 7.644, 3.576], [9.253, 5.069, 10.401], [2.8, 7.7, 6.016], [9.461, 3.448, 5.588], [7.342, 0.48, 10.632], [1.947, 10.453, 5.074], [9.217, 1.442, 3.768], [9.761, 4.999, 3.115], [1.509, 7.117, 3.914], [5.312, 3.019, 7.868], [8.089, 2.093, 7.866], [4.791, 5.631, 7.031], [10.301, 3.923, 8.162], [0.498, 1.767, 9.408], [6.765, 5.15, 4.721], [10.162, 0.974, 6.466], [6.374, 2.238, 2.048], [7.265, 10.251, 2.989], [1.172, 2.276, 4.82], [4.953, 7.226, 1.72], [2.176, 1.831, 7.3]], "Sn": [[2.562, 1.912, 9.432], [1.099, 9.3, 0.461], [2.184, 8.188, 7.863], [5.477, 9.976, 6.65], [7.993, 1.078, 1.943], [5.851, 5.923, 3.079], [6.392, 1.665, 8.976], [3.846, 6.674, 0.098], [8.334, 1.626, 5.693], [5.812, 8.964, 2.444], [2.859, 3.703, 2.014], [3.018, 1.614, 5.342], [8.465, 3.982, 8.863], [7.391, 9.246, 9.816], [5.829, 4.051, 6.226], [2.53, 8.777, 4.147], [0.502, 2.911, 6.625]], "Zn": [[0.076, 0.176, 4.519], [4.766, 7.287, 5.688], [2.361, 0.748, 2.159], [5.373, 2.634, 3.696], [9.311, 7.647, 7.804], [9.34, 8.984, 2.067], [8.77, 4.314, 1.539], [10.666, 3.084, 3.417], [0.024, 1.665, 0.567], [5.888, 4.05, 0.71], [4.128, 4.456, 8.569], [8.206, 6.633, 0.362], [4.877, 1.364, 1.173]]}}, "run_times": ["r²SCAN response to a field in our DFT code, 4 runs (97 to 100 atoms): 27 to 34 s each on one H100."]}